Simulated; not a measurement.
{"formula": "ZnO", "space_group": "P6_3mc", "property": "refractive index and optical absorption", "method": {"name": "r²SCAN by independent particles, moved to HSE06's gap, without excitons, local fields, phonons or spin–orbit coupling", "program": "dft", "known_error": "In our tests on 54 crystals with direct gaps over 1.2 eV, it missed the refractive index measured below the gap by 3% on average, while Abbe numbers were about a quarter too high, and absorption near the edge was often only half the measured."}, "notes": ["The onsets share the error of HSE06's gap. In our tests on 31 oxides and halides of Zn, Cd, Ga, In, Ge, Sn or Sb, HSE06's gap was nearly always narrower than the measured one, by 0.55 eV on average.", "The remaining notes are on the crystal's structure and ground state.", "A crystal with this formula and space group has been made, but this one began from another, predicted structure, and needn't have the same arrangement of atoms.", "The gap of an oxide of Zn, Cd, In or tetravalent Sn in r²SCAN is often half the real one."], "caution": "Some of these results are doubtful; see the notes after them.", "structure": {"cell": {"a": 3.223, "c": 20.989}, "sites": [["Zn", "2a", 0, 0, 0], ["Zn", "2b", "1/3", "2/3", 0.1251], ["Zn", "2b", "1/3", "2/3", 0.3749], ["Zn", "2b", "1/3", "2/3", 0.7501], ["O", "2a", 0, 0, 0.094], ["O", "2b", "1/3", "2/3", 0.2191], ["O", "2b", "1/3", "2/3", 0.469], ["O", "2b", "1/3", "2/3", 0.8439]], "relaxed_in": "r²SCAN", "starting_structure": "a calculated one from the Open Quantum Materials Database"}, "values": {"refractive_index_at_long_wavelengths": 1.96, "electronic_permittivity": 3.83, "refractive_index_at_589_nm": 2.09, "birefringence_at_long_wavelengths": 0.002, "birefringence_at_589_nm": 0.0, "abbe_number": null, "onset_of_direct_absorption_at_1_per_μm_eV": 2.44, "onset_above_band_gap_eV": 0.01, "onset_of_direct_absorption_at_10_per_μm_eV": 3.08, "direct_absorption_at_589_nm_per_μm": 0, "efficiency_of_an_ideal_solar_cell_0.5_μm_thick_by_direct_absorption_percent": 13.5}, "measured": ["Measured on ZnO (wurtzite, P63mc): electronic permittivity 4 (averaged).", "Measured on ZnO (wurtzite, P63mc): electronic permittivity 3.73 (300 K, square of refractive index).", "Measured on ZnO (zincite, P63mc): refractive index 2.004 (at 589 nm).", "Measured on ZnO (wurtzite, P63mc): refractive index 2.029 (one of two listed values).", "Measured on ZnO (phase not stated): refractive index 1.99 (powder, pigment, direction-averaged).", "Measured on ZnO (hexagonal, P63mc): size of the birefringence 0.016 (at 589 nm).", "Measured on ZnO (zincite, P63mc): size of the birefringence 0.016 (at 589 nm, uniaxial positive)."], "ground_state": {"method": "r²SCAN", "program": "dft", "energy_above_hull_meV_per_atom": 7, "magnetic_order": "none"}, "notes_on_the_results": {"notes": ["Every transition is moved up by 1.28 eV, which makes the least direct gap 2.43 eV, as in HSE06. That is also its band gap.", "The transition across r²SCAN's least direct gap, at Γ, is allowed: its Kane energy 2|p|²/m is 4.78 eV, as a mean over polarisations (4.7 across c and 4.9 along c). That is summed over the 3 transitions within about 0.03 eV of the lowest.", "The polarisations' onsets lie close together: their spread, from where one reaches 1 per μm to where all do, is 0.02 eV.", "The index rises by 0.2142 from 656 to 486 nm, for an Abbe number of 5.1, which doesn't count, since the crystal absorbs at or near those wavelengths.", "Sunlight (AM1.5G) offers 7.0 mA/cm² above the band gap of 2.43 eV, of which a film 500 nm thick on a mirror, with no reflection at its front, absorbs 6.9. With only the radiative loss of a perfect absorber with that gap, a film's efficiency would be 13.5%. That is as uncertain as the absorption near the edge.", "The shift exceeds the gap that it corrects, so the strength of the absorption near the edge is uncertain.", "The remaining notes are on the crystal's structure and ground state.", "The crystal lies 7 meV per atom above another structure of this formula, a measured one (COD 2300450) in space group P6_3mc too but with its atoms arranged differently."]}, "run_times": {"this_property": ["HSE06 single point (16 atoms, 162 k-points): 30 s on 16 vCPUs (AMD EPYC).", "r²SCAN single point with independent-particle optics, 2 runs (16 atoms, 162 k-points): 20 s (1 k-point for the optics, 21 empty bands) and 5.5 min (44 empty bands) on 4 vCPUs (AMD EPYC).", "Together these used 32 vCPU-minutes."]}}